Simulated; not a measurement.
{"formula": "Fe2Ni9Sn", "space_group": "P4/mmm", "property": "Mössbauer parameters", "of": {"nucleus": "119Sn"}, "method": {"name": "r²SCAN", "program": "dft", "known_error": "In our tests its isomer shifts missed 27 measured ones by 0.12 mm/s on average, and its splittings were typically a quarter off, and too large for tin(II)."}, "notes": ["The parameters are for atoms at rest. Velocities are for the γ ray of 23.87 keV. The splitting has the sign of eQVzz, for the excited level's tabulated quadrupole moment Q of −132 mb (Stone, IAEA, INDC(NDS)-0833, 2021).", "The hyperfine field rests on the calculated magnetic order, leaves out its orbital and dipolar parts, and isn't given as a value. At Sb in Pd₂MnSb it was 15% too large (Phys. Rev. C 13, OSTI 7362589).", "The isomer shift is against CaSnO₃ or SnO₂, from the density at the nucleus by a straight line that is fitted to the measured shifts of 27 sites. How well it ranks similar crystals hasn't been tested.", "Spin–orbit coupling is left out, which can move the gradients at and beside Sn. In our tests it moved some heavy elements' by next to nothing, and Bi's in Bi₂Se₃ by over half.", "The gradients are those of the magnetic state, whose order, uneven filling of the orbitals or slight distortion can give a site a gradient or an asymmetry that the structure's symmetry forbids.", "The remaining notes are on the crystal's structure and ground state.", "r²SCAN puts the magnetic metals Cr, Fe and Co too low in energy beside many of their compounds, so one that has been made can seem unstable, most of all where that element is among its competing phases.", "r²SCAN can give a metal moments that are too large, or that the real one lacks, and can choose the wrong order."], "caution": "The crystal's structure or ground state is in some doubt; see the notes after the results.", "values": {"sites": {"Sn": {"isomer_shift_mm_per_s": 1.38, "quadrupole_splitting_mm_per_s": -0.21, "Vzz_1e21_V_per_m2": 2.5, "asymmetry": 0, "Vzz_axis": "along c", "contact_hyperfine_field_T": null}}}, "structure": {"cell": {"a": 3.587, "c": 10.673}, "sites": [["Fe", "2g", 0, 0, 0.3394], ["Ni", "1c", 0.5, 0.5, 0], ["Ni", "2e", 0, 0.5, 0.5], ["Ni", "2h", 0.5, 0.5, 0.3389], ["Ni", "4i", 0, 0.5, 0.1811], ["Sn", "1a", 0, 0, 0]], "relaxed_in": "r²SCAN", "starting_structure": "a calculated one from the Alexandria database"}, "ground_state": {"method": "r²SCAN", "program": "dft", "energy_above_hull_meV_per_atom": 18, "magnetic_order": "ferromagnetic", "kind_of_order_is_decided_in_this_method": false}, "notes_on_the_results": {"notes": ["At Sn the calculation gives a contact hyperfine field of +11.7 T, counted as positive along the crystal's net spin moment.", "By Löwdin's projections, Sn's valence shell holds 1.47 s and 3.16 p electrons, of which the p orbital along the axis of Vzz holds 1.08 electrons, and the two across it 1.04 each on average. These counts move charge from anions to cations, so they compare only between sites with like neighbours, and to about 0.03 electron. In our tests an imbalance of under 0.2 electron followed the gradient poorly. In a few test crystals an s electron was worth about +3.6 mm/s of shift, and a p electron −0.4.", "The remaining notes are on the crystal's structure and ground state.", "The magnetic order is undecided, since the lowest states are too close to rank with confidence."]}, "run_times": {"this_property": ["r²SCAN single point with electric field gradients, 2 runs (12 atoms, spin-polarised): 40 s (600 k-points) and 73 s (1,296 k-points) on 16 vCPUs (AMD EPYC).", "r²SCAN single point (12 atoms, 784 k-points, spin-polarised): 56 s on 16 vCPUs (AMD EPYC).", "Together these used 45 vCPU-minutes."]}}